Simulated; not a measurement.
{"formula": "YAlTeO6", "space_group": "P-31c", "property": "point defect", "of": {"defect": "Mg on Y's site"}, "method": {"name": "HSE06 supercell at one k-point, with the atoms held where r²SCAN left them after a search in PBEsol, and corrected for its size", "program": "VASP 6.6.1, with our DFT code for the band gap and the permittivities, and pydefect 0.10.1 for the correction", "known_error": "Only two deep acceptors' levels were checked, which were 0.06 and 0.13 eV deeper than measured; it binds localised holes less deeply than our study in r²SCAN, by up to 2 eV in the widest gaps."}, "notes": ["Charges from +3 to −1 were calculated, in a supercell of 72 atoms whose images lie 9.8 Å apart. There, at one mean-value k-point, away from Γ, VASP relaxed 16 defect structures with PBEsol, and then, with r²SCAN, the best at each charge that the defect held. A relaxation stops, often at its first step in the second functional, once it is predicted to gain under 4 meV more in the first or 8 meV in the second, and that gain is counted. One that runs out of steps may have up to 50 meV left. The size correction (after Kumagai and Oba) uses a static permittivity of 11.0 to 12.0 by axis.", "VASP then ran HSE06 on four of the defect's structures and on the perfect cell, with the atoms held. Those are the states that were stable in r²SCAN or might become so, and the hybrid hasn't tested any other charge. The valence-band top is the perfect cell's highest level, moved by r²SCAN's step from its k-point to the true top, and the gap of 5.6 eV is HSE06's by our DFT code. These values leave out spin–orbit coupling, which hardly changes the ground state's gap.", "This Mg has no valence electron left to give once the defect's charge is −1, so at +1 the further holes are on the host's atoms. Only the nearest neighbours are listed, so longer bonds may be left out.", "The remaining notes are on the crystal's structure and ground state.", "The gap in r²SCAN is typically 20 to 30% too narrow, by our tests."], "caution": "Some of these results are doubtful; see the notes after them.", "values": {"host_band_gap_eV": 5.64, "stable_charges": [1, 0, -1], "further_charges_may_be_stable": true, "transition_levels": [{"charges": "+1/0", "above_valence_band_eV": 0.34, "below_conduction_band_eV": 5.3}, {"charges": "0/-1", "above_valence_band_eV": 0.93, "below_conduction_band_eV": 4.71}]}, "structure": {"cell": {"a": 5.017, "c": 9.79}, "sites": [["Y", "2b", 0, 0, 0], ["Al", "2c", "1/3", "2/3", 0.25], ["Te", "2d", "2/3", "1/3", 0.25], ["O", "12i", 0.002, 0.3666, 0.1421]], "relaxed_in": "r²SCAN", "starting_structure": "a calculated one from the Alexandria database"}, "ground_state": {"method": "r²SCAN", "program": "our DFT code", "energy_above_hull_meV_per_atom": 0, "magnetic_order": "none"}, "notes_on_the_results": {"notes": ["As the Fermi level rises through the gap, the defect's charge goes from +1 to 0, then −1. (+1/0) lies 0.34 eV above the valence-band top and 5.30 eV below the conduction-band bottom. (0/−1) lies 0.93 eV above the valence-band top and 4.71 eV below the conduction-band bottom.", "Counting from the valence-band top, the study from r²SCAN's energies, in the same gap, has (0/−1) at 1.50 eV. That study's energy at a charge of 0 isn't plain r²SCAN's, whose self-interaction tends to spread a carrier. The trapped hole's energy is taken from its orbital, as calculated in the same structure without that carrier.", "At a charge of −1, it has 6 O at 2.26 Å, where Y had 6 O at 2.30 Å. At a charge of 0, with one unpaired electron and 78% of the atoms' spin on one O, it has 6 O at 2.10 to 2.39 Å, where Y had 6 O at 2.30 Å. At a charge of +1, it has 6 O at 2.09 to 2.33 Å, where Y had 6 O at 2.30 Å, and one O atom has moved 1.0 Å off its site, and two O have formed a bond of 1.53 Å.", "At a charge of +1, HSE06 leaves a force of 1.1 eV/Å, net of any in the perfect cell, on an atom, so that state might gain up to some tenths of an eV by relaxing. With self-interaction taken out, the study in r²SCAN traps a hole 1.50 eV from the valence-band top, at a charge of 0. Methods can differ by half an eV or more on such a carrier, even on one structure.", "No starting structure put a second hole into the first one's distortion, so a state with two may lie lower than any here, which would deepen its level or add one.", "In the study in r²SCAN, the last hole at a charge of +1 is bound hardly more deeply, if at all, than one that traps itself in the perfect crystal, which gains 0.84 eV with its self-interaction avoided. So it may belong or pass to the host, and that charge may not be stable. HSE06 often makes so wide a gap too narrow, by a few tenths of an eV or, in the widest, by over 2 eV, so levels may lie further from one edge or both than is given, and one just inside the true gap may be missed."]}, "run_times": {"this_property": ["Our DFT code, r²SCAN single point (18 atoms, 48 k-points): 6 s on 4 vCPUs (Intel Xeon 6975P-C).", "Our DFT code, HSE06 single point with band energies (18 atoms, 32 k-points, bands at 1 k-point): 27 s on 16 vCPUs (AMD EPYC).", "Our DFT code, r²SCAN single point with band energies (18 atoms, 108 k-points, bands at 4 k-points): 12 s on 4 vCPUs (Intel Xeon 6975P-C).", "Our DFT code, r²SCAN DFPT Γ-point phonons, permittivity and Born charges with their ground state (18 atoms, 48 k-points, further k-points of its own for the field's response): 51 s on 4 vCPUs (AMD EPYC 9R45).", "pydefect, finite-size charge corrections, 23 runs: 1 to 3 s each on 4 vCPUs, summing to 49 s.", "Its runs, timed or not, include those on the perfect crystal, and the semilocal search for the defect's structures."]}}